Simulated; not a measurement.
{"formula": "Ba4Sb2O9", "space_group": "P6_3/mmc", "property": "electronic permittivity and Born charges", "method": {"name": "HSE06 perturbation theory, with the ions held, on the structure from r²SCAN", "program": "dft", "known_error": "In our tests of HSE06 on 19 crystals without moments, the electronic permittivity was typically 2% from the measured one, and at worst 35% too low."}, "notes": ["The indices and the reflectance, at normal incidence, hold well below the gap and above the vibrations, and the polarisability is by Clausius and Mossotti's relation. A single permittivity is a mean over directions, and the single index and the reflectance follow from the mean electronic permittivity. The principal indices are listed lowest first, and the birefringence is their spread.", "Tensors have x along a and y in the plane of a and b, and a Born tensor is that of the atom at its site's listed position, with a row for each direction of the field. An element's sites are numbered in the structure's order.", "The values leave out spin–orbit coupling.", "The remaining notes are on the crystal's structure and ground state.", "A real form can lie above another if it is made at high pressure or temperature. DFT can also misrank two forms, as r²SCAN puts rutile above anatase, and hcp Co above bcc.", "The gap in r²SCAN is typically 20 to 30% too narrow, by our tests."], "caution": "Some of these results are doubtful; see the notes after them.", "structure": {"cell": {"a": 6.022, "c": 16.862}, "sites": [["Ba", "2a", 0, 0, 0], ["Ba", "2b", 0, 0, 0.25], ["Ba", "4f", "1/3", "2/3", 0.1288], ["Sb", "4f", "1/3", "2/3", 0.6633], ["O", "6h", 0.5199, 0.0398, 0.25], ["O", "12k", 0.1712, 0.3424, 0.6104]], "relaxed_in": "r²SCAN", "starting_structure": "a calculated one from the Materials Project"}, "values": {"electronic_permittivity": 3.38, "refractive_index": 1.84, "principal_refractive_indices": [1.819, 1.846, 1.846], "birefringence": 0.027, "reflectance_below_the_gap": 0.087, "electronic_polarisability_Å3_per_formula_unit": 27.9, "electronic_permittivity_tensor": [[3.41, 0, 0], [0, 3.41, 0], [0, 0, 3.31]], "born_charges_e": [{"site": "Ba1", "mean": 3.06, "tensor": [[2.43, 0, 0], [0, 2.43, 0], [0, 0, 4.3]]}, {"site": "Ba2", "mean": 2.58, "tensor": [[2.75, 0, 0], [0, 2.75, 0], [0, 0, 2.24]]}, {"site": "Ba3", "mean": 2.72, "tensor": [[3.02, 0, 0], [0, 3.02, 0], [0, 0, 2.13]]}, {"site": "Sb", "mean": 4.08, "tensor": [[4.1, 0, 0], [0, 4.1, 0], [0, 0, 4.04]]}, {"site": "O1", "mean": -2.19, "tensor": [[-1.77, 0, 0], [0, -2.53, 0], [0, 0, -2.27]]}, {"site": "O2", "mean": -2.11, "tensor": [[-1.89, 0, 0], [0, -2.43, -0.56], [0, -0.54, -2.01]]}]}, "ground_state": {"method": "r²SCAN", "program": "dft", "energy_above_hull_meV_per_atom": 16, "magnetic_order": "none"}, "notes_on_the_results": {"notes": ["Those differ slightly, which adds to the error of any difference between the runs, and can by itself fail a check.", "The field's k-mesh was a little too coarse. So HSE06's response is corrected by two thirds of the change that r²SCAN shows from that mesh to a converged one, since HSE06's electronic permittivity changed by about that share in our tests. Uncorrected, the mean electronic permittivity is 3.37.", "The structure's stability wasn't tested in HSE06. In r²SCAN a vibration at Γ is imaginary, at 123i cm⁻¹.", "The remaining notes are on the crystal's structure and ground state.", "The crystal lies 16 meV per atom above another structure of this formula, one built by analogy with a form of Ba₄Ta₂O₉, in space group P6_3/m."]}, "run_times": {"this_property": ["HSE06 single point (30 atoms, 9 k-points): 27 s on 16 vCPUs (Intel Xeon).", "HSE06 DFPT permittivity and Born charges with their ground state (30 atoms, 9 k-points): 11 min on 32 vCPUs (Intel Xeon).", "r²SCAN DFPT permittivity and Born charges with their ground state (30 atoms, 9 k-points): 63 s on 16 vCPUs (Intel Xeon).", "r²SCAN DFPT permittivity and Born charges with their ground state (30 atoms, 32 k-points, further k-points of its own for the field's response): 51 s on 16 vCPUs (Intel Xeon).", "Together these used 6.6 vCPU-hours."]}}